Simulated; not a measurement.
{"formula": "SrLaSbTe", "space_group": "R3m", "property": "point defect", "of": {"defect": "Zr on La's site"}, "method": {"name": "r²SCAN+rVV10 supercell at one k-point, searched from several starting structures in PBEsol, corrected for its size, and set against HSE06's band edges", "program": "VASP 6.6.1, with our DFT code for the band edges and the permittivity, and pydefect 0.10.1 for the correction"}, "notes": ["Charges from +1 to −1 were calculated, in a supercell of 48 atoms whose images lie 12.4 Å apart. There, at one mean-value k-point, away from Γ, VASP relaxed ten defect structures with PBEsol, and then, with r²SCAN+rVV10, the best at each charge that the defect held. A relaxation stops, often at its first step in the second functional, once it is predicted to gain under 4 meV more in the first or 8 meV in the second, and that gain is counted. One that runs out of steps may have up to 50 meV left. The size correction (after Kumagai and Oba) uses a static permittivity of 14.7 to 19.0 by axis.", "Only the nearest neighbours are listed, so longer bonds may be left out.", "The remaining notes are on the crystal's structure and ground state.", "Without spin–orbit coupling, a narrow gap in r²SCAN+rVV10 of a compound of Sb, Te, Hg or Tl can be too wide as well as too narrow.", "With spin–orbit coupling a gap in r²SCAN+rVV10 is usually too narrow, so it needn't be nearer the real one than the gap without."], "caution": "Some of these results are doubtful; see the notes after them.", "structure": {"cell": {"a": 4.674, "c": 22.954}, "sites": [["Sr", "3a", 0, 0, 0], ["La", "3a", 0, 0, 0.4928], ["Sb", "3a", 0, 0, 0.7514], ["Te", "3a", 0, 0, 0.2448]], "relaxed_in": "r²SCAN+rVV10", "starting_structure": "a calculated one from the Alexandria database"}, "values": {"host_band_gap_eV": 0.91, "stable_charges": [1, 0], "transition_levels": [{"charges": "+1/0", "above_valence_band_eV": 0.9, "below_conduction_band_eV": 0.01, "kind": "shallow donor"}], "formation_energy_with_fermi_level_at_valence_band_top_eV": {"+1": 0.17, "0": 1.07}, "formation_energy_with_fermi_level_in_mid_gap_eV": 0.63, "growth_for_these_energies": {"favours_the_defect": "most", "chemical_potentials_from_elements_at_0_K_eV": {"Zr": -0.97, "La": -2.33}, "in_equilibrium_with": ["the phases into which the crystal would decompose, in its place", "solid LaSb from the Materials Project", "solid ZrSb from the Materials Project"]}}, "ground_state": {"method": "r²SCAN+rVV10", "program": "our DFT code", "energy_above_hull_meV_per_atom": 66, "magnetic_order": "none"}, "notes_on_the_results": {"notes": ["Aligned by the mean electrostatic potential, HSE06's valence-band top lies 0.13 eV below r²SCAN+rVV10's, and its conduction-band bottom 0.06 eV above r²SCAN+rVV10's, whose gap is 0.73 eV with the supercell's settings. These values leave out spin–orbit coupling, which narrows the ground state's gap by 0.20 eV. Unless it is said below, a deep level stays put while those edges move, so its depth changes by that edge's shift.", "The level (+1/0) is shallow: no deeper state of its electron was found by a search that began in PBEsol, and a hydrogen-like model with a calculated band mass of 0.32 free-electron masses binds it by roughly 0.014 eV.", "At a charge of +1, it has 3 Sb at 2.91 Å and 3 Te at 3.20 Å, where La had 3 Sb at 3.20 Å and 3 Te at 3.34 Å.", "These energies put the crystal 66 meV per atom above its competing phases of other formulas, so it is taken as level with them, which narrows the chemical potentials' range or fixes them.", "Where Zr has a partly filled d or f shell, its levels are less sure, since r²SCAN misplaces such a shell. Much of the conduction-band bottom lies on La, whose 4f levels r²SCAN+rVV10 misplaces, so the defect's levels are less sure than usual. At a charge of −1 the extra electrons spread widely from each of the search's usual starting structures that settled in PBEsol, whose conduction band lies too low. So four distorted starting structures were relaxed again at a k-point where that band lies 0.23 eV higher. None gave a settled structure with those electrons localised in the gap. A DX centre isn't ruled out.", "With the Fermi level at the valence-band top, the formation energy is 2.70 eV at a charge of −1. By these runs that charge is never stable, and in a larger cell the defect may not keep it.", "No growth is in equilibrium with so unstable a crystal. Its own atoms' chemical potentials are on average 0.07 eV higher than those that are used, and one element's may be many times that, which would shift the formation energies, but not the levels."], "on_the_method": {"known_error": "Twenty donors' levels were 0.15 eV from measured ones on average, but the seven deeper than 0.1 eV were 0.4 off and the worst 1.4; formation energies were 0.5 eV off for Schottky and Frenkel pairs, nearly all in halides, and a like calculation of neutral oxygen vacancies was 0.8 eV off."}}, "run_times": {"this_property": ["Our DFT code, r²SCAN single point, 2 runs (4 atoms): 5 s (64 k-points) and 9 s (256 k-points) on 4 vCPUs (AMD EPYC).", "Our DFT code, r²SCAN single point with band energies, 3 runs (4 atoms): from 6 s (108 k-points, bands at 4 k-points) to 13 s (196 k-points, bands at 98 k-points) on 4 vCPUs (AMD EPYC), summing to 27 s.", "Our DFT code, HSE06 single point (4 atoms, 108 k-points): 15 s on 16 vCPUs (AMD EPYC).", "Our DFT code, r²SCAN DFPT Γ-point phonons, permittivity and Born charges with their ground state (4 atoms, 196 k-points, further k-points of its own for the field's response): 38 s on 16 vCPUs (AMD EPYC).", "pydefect, finite-size charge corrections, 11 runs: 2 to 3 s each on 4 vCPUs, summing to 29 s.", "Its runs, timed or not, include those on the perfect crystal, and any on an element, but not those behind its hull of competing phases."]}}